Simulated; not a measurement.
{"formula": "KGeO(PO4)", "space_group": "Pna2_1", "property": "Bader charges", "method": {"name": "r²SCAN, with Bader's analysis of the density", "program": "our DFT code", "known_error": "In our tests on over 100 crystals, our DFT code's and VASP's mean charges of an element differed by 0.01 e in the median, and by about 0.3 e at most, in perchlorates, where our DFT code's match a calculation with all the electrons."}, "notes": ["Sites are numbered by element in the order of the structure's list, and are given only where an element's atoms differ by 0.05 e or more.", "A Bader charge is not an oxidation state: in a salt it's usually smaller, and in an alloy it also counts how the atoms share the space.", "Our own script averages the atoms' charges, and gives any maximum of the density on a bond between two like atoms of a non-metal or metalloid to those atoms.", "The remaining notes are on the crystal's structure and ground state.", "The gap in r²SCAN is typically 20 to 30% too narrow, by our tests."], "structure": {"cell": {"a": 12.619, "b": 6.305, "c": 10.069}, "sites": [["K", "4a", 0.1087, 0.1889, 0], ["K", "4a", 0.1192, 0.779, 0.253], ["Ge", "4a", 0.1294, 0.498, 0.5641], ["Ge", "4a", 0.2489, 0.754, 0.8131], ["P", "4a", 0.0024, 0.6668, 0.8144], ["P", "4a", 0.1799, 0.0037, 0.5623], ["O", "4a", 0.0141, 0.4831, 0.4336], ["O", "4a", 0.0172, 0.5262, 0.6899], ["O", "4a", 0.0986, 0.812, 0.837], ["O", "4a", 0.0957, 0.1933, 0.2912], ["O", "4a", 0.1098, 0.1961, 0.5934], ["O", "4a", 0.109, 0.8115, 0.5323], ["O", "4a", 0.2235, 0.4668, 0.4302], ["O", "4a", 0.2298, 0.5465, 0.6881], ["O", "4a", 0.243, 0.46, 0.1773], ["O", "4a", 0.2456, 0.5413, 0.9432]], "relaxed_in": "r²SCAN", "starting_structure": "a measured one from the Crystallography Open Database"}, "values": {"mean_charges_e": {"K": 0.88, "Ge": 2.62, "P": 3.89, "O": -1.48}, "charges_of_unlike_sites_e": {"O1": -1.51, "O2": -1.51, "O3": -1.52, "O4": -1.53, "O5": -1.52, "O6": -1.53, "O7": -1.31, "O8": -1.31, "O9": -1.52, "O10": -1.51}, "mean_basin_volumes_Å3": {"K": 19.2, "Ge": 6.0, "P": 2.7, "O": 14.3}}, "ground_state": {"method": "r²SCAN", "program": "our DFT code", "energy_above_hull_meV_per_atom": 0, "magnetic_order": "none"}, "run_times": {"this_property": ["Our DFT code, r²SCAN single point with Bader charges (64 atoms, 48 k-points): 90 s on 16 vCPUs (AMD EPYC)."]}}